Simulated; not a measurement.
{"series": "Capture at the levels of Ag_Zn–v_O in wurtzite ZnO", "what_changes": "the charge", "about": "These values are gathered from the members' own records, and the series may have further members that aren't given here. A pair of members is compared in the methods that have both. The methods disagree on it if two put it in opposite orders, each by more than any stated margin, and it's otherwise too close to tell if one is within that margin. Signs are counted likewise. A percentage is null where the mean size is within the margin. Agreement between methods doesn't show that they're right.", "quantities": [{"quantity": "the level above the valence band, in eV", "methods_and_checks": ["DFT, in supercells of 120 to 224 sites, with the screened hybrid HSE06, r²SCAN with 1/ε∞ of exact exchange (DD-r²SCAN), the middle-range hybrid HISS and plain r²SCAN. Each has its own band edges and its own curves, along the line between the two charges' minima. A small v is a vacancy. HSE06's levels passed their lab check, missing 55 measured ones, mostly in Si, Ge and GaN, by 0.13 eV on average (10% of the gap), while HISS's and r²SCAN's failed it. HSE06's differences within a host missed by 0.14 eV, nearly their own mean size, its only three in oxides were about 0.4 eV too shallow, and no gate oxide or silicon nitride was checked."], "members": [{"member": "(+2/+1)", "note": "Its own record has further notes. It's outside the gap in r²SCAN.", "HSE06": 0.25, "DD-r²SCAN": 0.64, "HISS": 0.59, "r²SCAN": -0.45}, {"member": "(+1/0)", "note": "0 is never the stable charge.", "HSE06": 1.68, "DD-r²SCAN": 2.19, "HISS": 2.39}, {"member": "(0/-1)", "note": "0 is never the stable charge.", "HSE06": 1.63, "DD-r²SCAN": 2.11, "HISS": 2.23, "r²SCAN": 0.75}]}, {"quantity": "the mean of the two charges' relaxation energies, in eV", "methods_and_checks": ["DFT, in supercells of 120 to 224 sites, with the screened hybrid HSE06, r²SCAN with 1/ε∞ of exact exchange (DD-r²SCAN), the middle-range hybrid HISS and plain r²SCAN. Each has its own band edges and its own curves, along the line between the two charges' minima. A small v is a vacancy. These missed their lab check: 20 in HSE06, mostly in GaN, were too large by 0.17 eV on average (53% of their mean), as an offset and not a factor, though changes within a host were good to 28%."], "members": [{"member": "(+2/+1)", "note": "Its own record has further notes. HSE06's and r²SCAN's rest on an extended curve.", "HSE06": 0.89, "DD-r²SCAN": 0.9, "HISS": 1.01}, {"member": "(+1/0)", "note": "0 is never the stable charge. HSE06's, DD-r²SCAN's and HISS's rest on an extended curve.", "HSE06": 1.05, "DD-r²SCAN": 1.15, "HISS": 1.24, "r²SCAN": 0.78}, {"member": "(0/-1)", "note": "0 is never the stable charge.", "HSE06": 0.78, "DD-r²SCAN": 0.85, "HISS": 0.95, "r²SCAN": 0.58}]}, {"quantity": "the classical barrier to capturing an electron, in eV, where the level is in the gap and the curves give one under 2.5", "methods_and_checks": ["DFT, in supercells of 120 to 224 sites, with the screened hybrid HSE06, r²SCAN with 1/ε∞ of exact exchange (DD-r²SCAN), the middle-range hybrid HISS and plain r²SCAN. Each has its own band edges and its own curves, along the line between the two charges' minima. A small v is a vacancy. These missed their lab check: half of 16 in HSE06 were 0.12 to 2.3 eV where the measured activation energy is under 0.09, so a high one doesn't show that the real capture is slow."], "members": [{"member": "(+2/+1)", "note": "Its own record has further notes."}, {"member": "(+1/0)", "note": "0 is never the stable charge. HSE06's, DD-r²SCAN's and HISS's rest on an extended curve.", "HSE06": 0.01, "DD-r²SCAN": 0.0, "HISS": 0.01, "r²SCAN": 0.02}, {"member": "(0/-1)", "note": "0 is never the stable charge.", "HSE06": 0.0, "DD-r²SCAN": 0.04, "HISS": 0.02, "r²SCAN": 0.0}]}, {"quantity": "the classical barrier to capturing a hole, in eV, where the level is in the gap and the curves give one under 2.5", "methods_and_checks": ["DFT, in supercells of 120 to 224 sites, with the screened hybrid HSE06, r²SCAN with 1/ε∞ of exact exchange (DD-r²SCAN), the middle-range hybrid HISS and plain r²SCAN. Each has its own band edges and its own curves, along the line between the two charges' minima. A small v is a vacancy. These missed their lab check: half of 16 in HSE06 were 0.12 to 2.3 eV where the measured activation energy is under 0.09, so a high one doesn't show that the real capture is slow."], "members": [{"member": "(+2/+1)", "note": "Its own record has further notes. DD-r²SCAN's rests on an extended curve.", "DD-r²SCAN": 0.02, "HISS": 0.04}, {"member": "(+1/0)", "note": "0 is never the stable charge.", "r²SCAN": 0.0}, {"member": "(0/-1)", "note": "0 is never the stable charge. HSE06's and r²SCAN's rest on an extended curve.", "r²SCAN": 0.02}]}]}